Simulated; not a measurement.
{"material": "amorphous Sc₀.₆Ti₀.₄O₁.₇ on monolayer MoS₂", "family": "amorphous insulators on monolayer channels", "design": {"channel": "MoS2", "host": "Sc", "guest": "Ti", "share": 0.4, "nitrogen": 0}, "what": "one cell of amorphous Sc₀.₆Ti₀.₄O₁.₇", "formula": "Sc24Ti16O68", "method": "Quenched from the melt with the learned potential PET-MAD, which also gave the vibrations, and relaxed with its cell in r²SCAN (our DFT code). The gap with vibrations is from one snapshot, so its difference from the gap at rest is noisy. A gap is at Γ. It passes over one filled level for every 20 anions, and up to as many empty ones that are spread over fewer than ten atoms. The optical permittivity is from r²SCAN in VASP.", "check_against_measurements": {"summary": "This method failed its check, against 20 barriers for holes by photoemission on MoS₂ and WS₂ of one or more layers. A change of insulator was 1.31 eV off (root mean square), where 0.5 was allowed and predicting no change gives 1.28. The values were 1.0 eV off, and the worst, one each of TiO₂ and ZnO, 2.5 eV. Three changes of channel on silica were 0.95 eV off, against 0.57. Six conduction edges by internal photoemission were from 0.4 eV too low to 1.4 eV too high. These figures are from before hydrogen was tethered to the anions in the melt. The channel's gap, which the barrier for electrons subtracts, is unchecked, as are the density, the permittivity and the bonds.", "properties": {}}, "caveats": ["By our own rule, a cell is partly crystallised if its cations' strongest Bragg peak is over half a perfect crystal's. Glassy ones have 0.15 to 0.4 of it, and some lie between.", "The hybrid's gaps of these glasses can miss those of real films by about 2 eV either way. Silica's is 9.9 eV against a measured 8.9 (Afanas'ev and Stesmans, 2000)."], "quench_ps": 14.1, "partly_crystallised": false, "density_g_cm3": 3.611, "optical_permittivity_zz": 4.497, "gap_ev": {"r2scan": 3.47, "hse06": 4.664, "dielectric_dependent_pbe0": 5.169, "dielectric_dependent_pbe0_with_vibrations": 5.056}, "cations": {"Sc": {"anions_around": 6.083, "median_bond_angstrom": 2.127}, "Ti": {"anions_around": 5.625, "median_bond_angstrom": 1.925}}, "largest_force_left_ev_angstrom": 0.041, "structure_from_learned_potential": {"lattice_angstrom": [[11.066, 0.0, 0.0], [0.0, 11.066, 0.0], [0.0, 0.0, 11.066]], "sites_fractional": [["Sc", 0.2421, 0.0356, 0.06], ["O", 0.8144, 0.8173, 0.7456], ["O", 0.2756, 0.3485, 0.4933], ["Sc", 0.9481, 0.7123, 0.8023], ["Ti", 0.3472, 0.1341, 0.8061], ["O", 0.0831, 0.3529, 0.9938], ["O", 0.0139, 0.315, 0.7205], ["Ti", 0.1706, 0.4583, 0.4012], ["O", 0.2216, 0.5144, 0.6995], ["O", 0.3409, 0.9267, 0.1683], ["O", 0.0651, 0.5775, 0.8632], ["O", 0.1638, 0.3583, 0.2778], ["O", 0.0643, 0.5904, 0.3446], ["O", 0.1774, 0.0751, 0.8847], ["Ti", 0.9413, 0.0103, 0.5561], ["Sc", 0.1629, 0.9218, 0.7972], ["Ti", 0.3367, 0.7593, 0.3724], ["O", 0.0387, 0.9206, 0.4407], ["Sc", 0.4217, 0.835, 0.7891], ["Sc", 0.3104, 0.2297, 0.3424], ["O", 0.0115, 0.8628, 0.9031], ["Sc", 0.2468, 0.5964, 0.9059], ["Sc", 0.9653, 0.5074, 0.0041], ["Ti", 0.4979, 0.2195, 0.0183], ["O", 0.6751, 0.7476, 0.5556], ["O", 0.0118, 0.6609, 0.1278], ["O", 0.5956, 0.8592, 0.7823], ["Ti", 0.8964, 0.5797, 0.2686], ["O", 0.7802, 0.0466, 0.696], ["O", 0.9004, 0.4505, 0.1689], ["O", 0.6675, 0.5223, 0.5734], ["O", 0.4411, 0.205, 0.658], ["Sc", 0.8207, 0.6363, 0.5466], ["Sc", 0.4231, 0.4915, 0.2284], ["O", 0.2175, 0.136, 0.2107], ["Ti", 0.3851, 0.8112, 0.0636], ["O", 0.8642, 0.5476, 0.7139], ["O", 0.0944, 0.9409, 0.1304], ["O", 0.2249, 0.7082, 0.505], ["Ti", 0.8063, 0.9018, 0.3276], ["Sc", 0.6976, 0.7692, 0.9062], ["O", 0.3492, 0.9244, 0.936], ["Sc", 0.357, 0.3771, 0.6685], ["Sc", 0.0694, 0.2297, 0.864], ["Ti", 0.5038, 0.5259, 0.9364], ["Ti", 0.5446, 0.626, 0.5258], ["O", 0.5059, 0.1434, 0.8711], ["Sc", 0.1903, 0.6417, 0.1872], ["O", 0.3298, 0.9146, 0.42], ["O", 0.7617, 0.9413, 0.9502], ["Ti", 0.9952, 0.827, 0.0735], ["Sc", 0.1833, 0.9819, 0.3223], ["Sc", 0.6835, 0.9635, 0.1138], ["O", 0.2716, 0.505, 0.0828], ["Sc", 0.1175, 0.2475, 0.5704], ["O", 0.5731, 0.815, 0.0643], ["O", 0.2349, 0.2475, 0.7406], ["O", 0.6885, 0.3238, 0.7386], ["O", 0.6336, 0.5774, 0.8471], ["O", 0.3261, 0.9919, 0.7102], ["O", 0.6679, 0.2431, 0.4822], ["O", 0.3988, 0.318, 0.1947], ["O", 0.8912, 0.7408, 0.3792], ["O", 0.5764, 0.362, 0.9911], ["O", 0.2241, 0.7361, 0.0319], ["O", 0.5473, 0.5516, 0.104], ["O", 0.8637, 0.8711, 0.1597], ["O", 0.9273, 0.1217, 0.8953], ["O", 0.5688, 0.003, 0.5872], ["O", 0.8405, 0.5106, 0.4118], ["Ti", 0.2995, 0.6505, 0.6362], ["O", 0.4959, 0.7381, 0.4025], ["O", 0.4603, 0.1397, 0.3843], ["Ti", 0.8724, 0.9905, 0.8318], ["Ti", 0.6833, 0.8955, 0.6391], ["O", 0.4427, 0.7383, 0.6346], ["O", 0.5539, 0.5308, 0.3647], ["O", 0.173, 0.7897, 0.3018], ["O", 0.8003, 0.9392, 0.4945], ["O", 0.8521, 0.6783, 0.9469], ["O", 0.8133, 0.4255, 0.9454], ["O", 0.3263, 0.2035, 0.9908], ["O", 0.5771, 0.1165, 0.1219], ["O", 0.0577, 0.4169, 0.5177], ["O", 0.7648, 0.0545, 0.2714], ["O", 0.0029, 0.6859, 0.5904], ["Sc", 0.6339, 0.1772, 0.6464], ["Sc", 0.688, 0.4128, 0.4219], ["O", 0.4195, 0.5279, 0.5845], ["O", 0.3863, 0.4528, 0.8518], ["O", 0.6714, 0.3363, 0.2513], ["O", 0.6618, 0.8553, 0.2828], ["Sc", 0.2258, 0.3259, 0.1042], ["O", 0.0197, 0.9743, 0.6996], ["Sc", 0.5856, 0.6991, 0.2327], ["Sc", 0.0391, 0.4852, 0.6846], ["Ti", 0.7458, 0.457, 0.7976], ["Sc", 0.7124, 0.4428, 0.1142], ["O", 0.7466, 0.6153, 0.2041], ["O", 0.4248, 0.6806, 0.9197], ["O", 0.391, 0.7011, 0.2042], ["O", 0.2936, 0.5624, 0.3402], ["Sc", 0.3952, 0.0498, 0.5296], ["O", 0.2221, 0.1173, 0.465], ["O", 0.9707, 0.1563, 0.5138], ["Ti", 0.0538, 0.7442, 0.4375], ["Sc", 0.6262, 0.1701, 0.3117], ["O", 0.2429, 0.749, 0.7679]]}, "structure_after_r2scan": {"lattice_angstrom": [[11.178, 0.174, 0.138], [0.174, 11.146, -0.01], [0.138, -0.01, 10.828]], "sites_fractional": [["Sc", 0.255, 0.0417, 0.0613], ["O", 0.8146, 0.8159, 0.7451], ["O", 0.2781, 0.3486, 0.4904], ["Sc", 0.9512, 0.7135, 0.802], ["Ti", 0.3466, 0.1416, 0.8001], ["O", 0.085, 0.3536, 0.9942], ["O", 0.0109, 0.3136, 0.7256], ["Ti", 0.171, 0.4579, 0.4038], ["O", 0.2186, 0.5171, 0.688], ["O", 0.3437, 0.9231, 0.1763], ["O", 0.0673, 0.577, 0.8614], ["O", 0.1656, 0.3651, 0.2738], ["O", 0.0649, 0.5906, 0.3502], ["O", 0.177, 0.0795, 0.8899], ["Ti", 0.936, 0.0116, 0.5628], ["Sc", 0.1629, 0.9251, 0.8043], ["Ti", 0.3313, 0.7643, 0.3641], ["O", 0.0376, 0.9203, 0.4456], ["Sc", 0.4212, 0.8345, 0.7871], ["Sc", 0.3149, 0.2304, 0.3398], ["O", 0.0121, 0.8594, 0.9118], ["Sc", 0.2443, 0.5995, 0.9057], ["Sc", 0.9624, 0.5084, 0.0016], ["Ti", 0.4999, 0.2243, 0.0112], ["O", 0.6726, 0.7523, 0.5506], ["O", 0.013, 0.6461, 0.1283], ["O", 0.5933, 0.8542, 0.7831], ["Ti", 0.8971, 0.5778, 0.2653], ["O", 0.7788, 0.0447, 0.7028], ["O", 0.8981, 0.4455, 0.1693], ["O", 0.6662, 0.5287, 0.5766], ["O", 0.4371, 0.2076, 0.6531], ["Sc", 0.8193, 0.6371, 0.5474], ["Sc", 0.4289, 0.4905, 0.2317], ["O", 0.2242, 0.1429, 0.2114], ["Ti", 0.3858, 0.8077, 0.066], ["O", 0.8643, 0.5443, 0.711], ["O", 0.1093, 0.9592, 0.132], ["O", 0.2234, 0.7168, 0.5034], ["Ti", 0.8122, 0.8984, 0.3218], ["Sc", 0.7002, 0.7649, 0.9046], ["O", 0.3416, 0.9177, 0.9376], ["Sc", 0.3545, 0.3815, 0.6623], ["Sc", 0.0598, 0.2265, 0.8715], ["Ti", 0.5013, 0.5259, 0.934], ["Ti", 0.5434, 0.6306, 0.5237], ["O", 0.5111, 0.1464, 0.8601], ["Sc", 0.1871, 0.6303, 0.1919], ["O", 0.321, 0.916, 0.4223], ["O", 0.7607, 0.932, 0.9603], ["Ti", 0.0356, 0.8273, 0.0831], ["Sc", 0.1794, 0.9882, 0.3246], ["Sc", 0.6663, 0.964, 0.1162], ["O", 0.2754, 0.5063, 0.0757], ["Sc", 0.1162, 0.2443, 0.5715], ["O", 0.5639, 0.813, 0.0627], ["O", 0.2324, 0.2514, 0.7391], ["O", 0.6886, 0.3257, 0.7343], ["O", 0.6307, 0.578, 0.8463], ["O", 0.3274, 0.9948, 0.7111], ["O", 0.6623, 0.2435, 0.4854], ["O", 0.4022, 0.3199, 0.1897], ["O", 0.8897, 0.7381, 0.3874], ["O", 0.5757, 0.3642, 0.9847], ["O", 0.2066, 0.7415, 0.0395], ["O", 0.5505, 0.5511, 0.1033], ["O", 0.9029, 0.8638, 0.1774], ["O", 0.9196, 0.1192, 0.906], ["O", 0.5691, 0.0044, 0.5897], ["O", 0.8414, 0.5089, 0.4132], ["Ti", 0.2972, 0.6527, 0.6328], ["O", 0.4896, 0.7424, 0.3964], ["O", 0.4621, 0.1362, 0.3808], ["Ti", 0.8709, 0.9894, 0.8409], ["Ti", 0.6848, 0.8956, 0.6385], ["O", 0.4399, 0.7376, 0.6329], ["O", 0.5583, 0.534, 0.3641], ["O", 0.1665, 0.7895, 0.2951], ["O", 0.8015, 0.9426, 0.4932], ["O", 0.8474, 0.6643, 0.9391], ["O", 0.8146, 0.4208, 0.9421], ["O", 0.3317, 0.2066, 0.9833], ["O", 0.5703, 0.1199, 0.119], ["O", 0.0571, 0.4102, 0.5182], ["O", 0.7565, 0.0483, 0.2616], ["O", 0.0029, 0.6843, 0.5957], ["Sc", 0.6277, 0.1764, 0.6564], ["Sc", 0.6913, 0.4126, 0.4267], ["O", 0.4205, 0.5306, 0.5799], ["O", 0.386, 0.4584, 0.8438], ["O", 0.671, 0.3374, 0.2526], ["O", 0.674, 0.8452, 0.2697], ["Sc", 0.2292, 0.3304, 0.0991], ["O", 0.0164, 0.9744, 0.7085], ["Sc", 0.5864, 0.6965, 0.2296], ["Sc", 0.0379, 0.4823, 0.6873], ["Ti", 0.7455, 0.4564, 0.7948], ["Sc", 0.7149, 0.4419, 0.1125], ["O", 0.7476, 0.6124, 0.2014], ["O", 0.4169, 0.6806, 0.9232], ["O", 0.387, 0.6938, 0.1992], ["O", 0.2935, 0.5601, 0.3421], ["Sc", 0.3971, 0.0459, 0.5269], ["O", 0.2238, 0.1201, 0.4649], ["O", 0.972, 0.1537, 0.518], ["Ti", 0.0503, 0.7448, 0.4401], ["Sc", 0.6272, 0.1735, 0.3137], ["O", 0.2408, 0.7508, 0.7689]]}, "run_times": ["r²SCAN and HSE06 on the channel in our DFT code, 2 runs (3 to 12 atoms): 8 to 30 s each on 16 vCPUs (AMD EPYC, Intel Xeon).", "melt, quench and vibrations of the glass with PET-MAD, 6 runs (108 atoms): 1,281 to 2,616 s each on 4 vCPUs (AMD EPYC, Intel Xeon).", "r²SCAN relaxation of the glass in our DFT code, 6 runs (108 atoms): 129 to 663 s each on 16 vCPUs (AMD EPYC, Intel Xeon).", "levels of the glass in our DFT code, once with HSE06 and twice with dielectric-dependent PBE0, 6 runs (108 atoms): 391 to 522 s each on 16 vCPUs (AMD EPYC, Intel Xeon).", "melt and quench of the film with PET-MAD, 16 runs (128 atoms): 1,856 to 2,106 s each on 4 vCPUs (AMD EPYC).", "relaxation of the sheet on the film with PET-MAD and D3, 16 runs (164 atoms): 491 to 1,086 s each on 4 vCPUs (AMD EPYC).", "r²SCAN+rVV10 relaxation of the stack in our DFT code, 16 runs (164 atoms): 78 to 210 s each on 16 vCPUs (AMD EPYC, Intel Xeon)."]}